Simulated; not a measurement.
{"formula": "ScHfZr2O", "space_group": "P4/mmm", "property": "Bader charges", "method": {"name": "r²SCAN, with Bader's analysis of the density", "program": "our DFT code", "known_error": "In our tests on over 100 crystals, our DFT code's and VASP's mean charges of an element differed by 0.01 e in the median, and by about 0.3 e at most, in perchlorates, where our DFT code's match a calculation with all the electrons."}, "notes": ["A Bader charge is not an oxidation state: in a salt it's usually smaller, and in an alloy it also counts how the atoms share the space.", "Our own script averages the atoms' charges, and gives any maximum of the density on a bond between two like atoms of a non-metal or metalloid to those atoms.", "Electrons between the atoms, as in an electride, count as an atom's unless the density has a maximum there.", "The values leave out spin–orbit coupling."], "structure": {"cell": {"a": 4.597, "c": 4.358}, "sites": [["Sc", "1a", 0, 0, 0], ["Hf", "1c", 0.5, 0.5, 0], ["Zr", "2e", 0, 0.5, 0.5], ["O", "1b", 0, 0, 0.5]], "relaxed_in": "r²SCAN", "starting_structure": "a calculated one from the Alexandria database"}, "values": {"mean_charges_e": {"Sc": 1.29, "Hf": -0.79, "Zr": 0.52, "O": -1.54}, "mean_basin_volumes_Å3": {"Sc": 12.2, "Hf": 28.5, "Zr": 20.2, "O": 10.9}}, "ground_state": {"method": "r²SCAN", "program": "our DFT code", "energy_above_hull_meV_per_atom": 99, "magnetic_order": "none"}, "run_times": {"this_property": ["Our DFT code, r²SCAN single point with Bader charges (5 atoms, 972 k-points): 24 s on 4 vCPUs (Intel Xeon)."]}}